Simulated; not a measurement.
{"formula": "ZrCuSi2", "space_group": "P4/nmm", "property": "surface energy and work function", "of": {"face": "(1 0 0)", "termination": "ZrCuSi2, with ZrCuSi2 at 1.84 Å beneath it as cut"}, "method": {"name": "r²SCAN on a slab", "program": "dft", "known_error": "In our r²SCAN tests, work functions were 0.2 eV too low on average and up to 0.7 (37 faces of 16 crystals), and five elements' mean surface energies within 21% of measurement; compounds' are untested."}, "notes": ["The surface stress is rough: in our test on one face of a metal, it went from 0.8 to 1.9 N/m with the mesh and the thickness.", "The slab is bare and stoichiometric. A learned potential (PET-OMat) chose its cut and starting positions, from which r²SCAN relaxed it. A reconstruction may have been missed, and no other thickness was tried."], "structure": {"origin_choice": 2, "cell": {"a": 3.686, "c": 9.111}, "sites": [["Zr", "2c", 0.25, 0.25, 0.2652], ["Cu", "2a", 0.75, 0.25, 0], ["Si", "2b", 0.75, 0.25, 0.5], ["Si", "2c", 0.25, 0.25, 0.8342]], "relaxed_in": "r²SCAN", "starting_structure": "a calculated one from the Materials Project", "slab": {"atoms": 24, "thickness_A": 11.1, "surface_cell": {"a": 3.69, "b": 9.11, "gamma": 90.0}}}, "values": {"surface_energy_J_per_m2": 2.0, "work_function_eV": 4.41, "tensile_surface_stress_averaged_over_directions_N_per_m": 0.8, "outer_atoms_move_out_from_slab_middle_A": {"Zr": -0.08, "Cu": -0.07, "Si": {"least": -0.18, "greatest": 0.08}}}, "ground_state": {"method": "r²SCAN", "program": "dft", "energy_above_hull_meV_per_atom": 23, "magnetic_order": "none"}, "notes_on_the_results": {"notes": ["The cut breaks 17.9 Zr–Si (2.76 to 2.82 Å), 6.0 Cu–Cu (2.61 Å), 6.0 Cu–Si (2.38 Å), 6.0 Si–Si (2.61 Å) and 6.0 Zr–Cu (3.04 Å) bonds per nm², for the two new faces together."]}, "run_times": {"this_property": ["The learned potential PET-OMat, first guess at the structure, which DFT may not use (8 atoms): 9 s on 4 vCPUs (AMD EPYC).", "The learned potential PET-OMat, screening and relaxations of candidate slabs, 4 runs (at most 112 atoms): from 29 s (1 face) to 3.6 min (12 faces) on 16 vCPUs (AMD EPYC), summing to 5.6 min.", "r²SCAN relaxation in a fixed cell, 3 runs (cell with vacuum): from 17 s (16 atoms, 100 k-points, 5 steps) to 66 s (32 atoms, 40 k-points, 6 steps) on 16 vCPUs (AMD EPYC), summing to 2.0 min.", "r²SCAN single point, 2 runs (cell with vacuum): 30 s (24 atoms, 90 k-points) and 39 s (32 atoms, 75 k-points) on 16 vCPUs (AMD EPYC).", "r²SCAN single point, 4 runs: from 23 s (8 atoms, 1,800 k-points) to 70 s (8 atoms, 1,725 k-points) on 4 vCPUs (AMD EPYC), summing to 3.3 min.", "Together these used 2.6 vCPU-hours.", "These runs were for 3 cuts of its faces together."]}}